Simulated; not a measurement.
{"formula": "BaPd2Sb2", "space_group": "P4/nmm", "property": "band gap", "method": {"name": "HSE06, without phonons or spin–orbit coupling", "program": "dft", "known_error": "In our tests HSE06 closed several narrow gaps, of up to 0.3 eV, and an optical one of 0.75 eV. A zero can also be false where the real crystal has a lower symmetry."}, "values": {"band_gap_eV": 0.0, "band_gap_with_spin_orbit_eV": null}, "structure": {"origin_choice": 2, "cell": {"a": 4.771, "c": 10.791}, "sites": [["Ba", "2c", 0.25, 0.25, 0.2442], ["Pd", "2a", 0.75, 0.25, 0], ["Pd", "2c", 0.25, 0.25, 0.6231], ["Sb", "2b", 0.75, 0.25, 0.5], ["Sb", "2c", 0.25, 0.25, 0.8773]], "relaxed_in": "r²SCAN", "starting_structure": "a calculated one from the Materials Project"}, "ground_state": {"method": "r²SCAN", "program": "dft", "energy_above_hull_meV_per_atom": 0, "band_gap_eV": 0.0, "band_gap_with_spin_orbit_eV": 0.0, "magnetic_order": "none"}, "notes_on_the_results": {"notes": ["HSE06 with spin–orbit coupling wasn't run, since so plain a metal would have no gap with it either."]}, "run_times": {"this_property": ["HSE06 single point with band energies (10 atoms, 64 k-points, bands at 3 k-points): 90 s on 16 vCPUs (AMD EPYC)."]}}